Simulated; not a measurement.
{"formula": "Cs3B6H12Se4Br", "space_group": "P6_3mc", "property": "infrared spectrum", "method": {"name": "r²SCAN, from the harmonic vibrations at Γ and the Born charges", "program": "dft", "known_error": "In our tests of r²SCAN on 200 measured infrared and Raman lines of 41 crystals, half of the frequencies were within 1.6% and nine in ten within 7%, soft ones worst, but no intensity was compared with a measurement."}, "notes": ["By symmetry, the optical modes are 26E2, seen in Raman spectra alone; 16A1 + 25E1, seen in both Raman and infrared spectra; and 9A2 + 17B1 + 9B2, seen in neither.", "Only a few kinds of bond are examined in naming a mode's motion, so it may also stretch others.", "The lines are at their harmonic, transverse frequencies. Stability away from Γ wasn't calculated. Intensities are areas, averaged over directions and for a mole of the formula as it's written. A relative one has the largest as 100, and is null where symmetry forbids the line. Brackets give the direction of the field that is absorbed. Only the main shares of the kinetic energy are given.", "Harmonic stretches of bonds to H lie several per cent above the real ones.", "The remaining notes are on the crystal's structure and ground state.", "The gap in r²SCAN is typically 20 to 30% too narrow, by our tests."], "structure": {"cell": {"a": 10.721, "c": 8.887}, "sites": [["Cs", "6c", 0.1558, 0.8442, 0], ["B", "6c", 0.2308, 0.7692, 0.3657], ["B", "6c", 0.4363, 0.5637, 0.6689], ["H", "6c", 0.4338, 0.5662, 0.8046], ["H", "6c", 0.4963, 0.5037, 0.6174], ["H", "12d", 0.1076, 0.4044, 0.3236], ["Se", "2b", "1/3", "2/3", 0.2765], ["Se", "6c", 0.2258, 0.7742, 0.5969], ["Br", "2a", 0, 0, 0.254]], "relaxed_in": "r²SCAN", "starting_structure": "a calculated one from the Materials Project"}, "values": {"infrared_active_lines": 41, "strongest_line_cm-1": 1049, "its_intensity_km_per_mol": 1350, "total_intensity_km_per_mol": 6913, "highest_polar_longitudinal_frequency_cm-1": 2550, "lines": [{"frequency_cm-1": 33, "symmetry": "B2", "relative_intensity": null, "raman_active": false, "kinetic_energy": "Se 57%, Cs 29%", "motion": "turns B₆H₁₂Se₄ groups"}, {"frequency_cm-1": 36, "symmetry": "E2", "relative_intensity": null, "raman_active": true, "kinetic_energy": "Cs 49%, Se 39%"}, {"frequency_cm-1": 38, "symmetry": "E1 (⊥ c)", "relative_intensity": 0, "raman_active": true, "kinetic_energy": "Cs 72%, Se 15%"}, {"frequency_cm-1": 39, "symmetry": "A2", "relative_intensity": null, "raman_active": false, "kinetic_energy": "Cs 95%"}, {"frequency_cm-1": 40, "symmetry": "E2", "relative_intensity": null, "raman_active": true, "kinetic_energy": "Cs 65%, Se 22%"}, {"frequency_cm-1": 43, "symmetry": "E2", "relative_intensity": null, "raman_active": true, "kinetic_energy": "Cs 90%"}, {"frequency_cm-1": 45, "symmetry": "E1 (⊥ c)", "relative_intensity": 0, "raman_active": true, "kinetic_energy": "Cs 80%, Se 17%"}, {"frequency_cm-1": 45, "symmetry": "B1", "relative_intensity": null, "raman_active": false, "kinetic_energy": "Cs 75%"}, {"frequency_cm-1": 46, "symmetry": "B1", "relative_intensity": null, "raman_active": false, "kinetic_energy": "Se 49%, Cs 40%", "motion": "shifts B₆H₁₂Se₄ groups"}, {"frequency_cm-1": 48, "symmetry": "B2", "relative_intensity": null, "raman_active": false, "kinetic_energy": "Cs 71%, Se 23%"}, {"frequency_cm-1": 54, "symmetry": "E1 (⊥ c)", "relative_intensity": 6, "raman_active": true, "kinetic_energy": "Cs 64%, Se 30%"}, {"frequency_cm-1": 55, "symmetry": "A1 (∥ c)", "relative_intensity": 0, "raman_active": true, "kinetic_energy": "Br 45%, Se 35%"}, {"frequency_cm-1": 59, "symmetry": "E2", "relative_intensity": null, "raman_active": true, "kinetic_energy": "Cs 40%, Se 38%"}, {"frequency_cm-1": 61, "symmetry": "A1 (∥ c)", "relative_intensity": 0, "raman_active": true, "kinetic_energy": "Cs 97%"}, {"frequency_cm-1": 61, "symmetry": "E2", "relative_intensity": null, "raman_active": true, "kinetic_energy": "Se 55%, Cs 29%"}, {"frequency_cm-1": 65, "symmetry": "A2", "relative_intensity": null, "raman_active": false, "kinetic_energy": "Se 81%", "motion": "turns B₆H₁₂Se₄ groups"}, {"frequency_cm-1": 67, "symmetry": "E1 (⊥ c)", "relative_intensity": 0, "raman_active": true, "kinetic_energy": "Se 65%, Cs 19%", "motion": "turns B₆H₁₂Se₄ groups"}, {"frequency_cm-1": 69, "symmetry": "B1", "relative_intensity": null, "raman_active": false, "kinetic_energy": "Cs 71%, Se 24%"}, {"frequency_cm-1": 70, "symmetry": "E2", "relative_intensity": null, "raman_active": true, "kinetic_energy": "Br 72%, Cs 26%"}, {"frequency_cm-1": 73, "symmetry": "A1 (∥ c)", "relative_intensity": 6, "raman_active": true, "kinetic_energy": "Br 45%, Cs 44%"}, {"frequency_cm-1": 78, "symmetry": "E1 (⊥ c)", "relative_intensity": 5, "raman_active": true, "kinetic_energy": "Br 78%, Cs 19%"}, {"frequency_cm-1": 85, "symmetry": "B1", "relative_intensity": null, "raman_active": false, "kinetic_energy": "Br 86%"}, {"frequency_cm-1": 141, "symmetry": "E1 (⊥ c)", "relative_intensity": 0, "raman_active": true, "kinetic_energy": "Se 80%", "motion": "bends B₆H₁₂Se₄ groups"}, {"frequency_cm-1": 145, "symmetry": "E2", "relative_intensity": null, "raman_active": true, "kinetic_energy": "Se 81%", "motion": "bends B₆H₁₂Se₄ groups"}, {"frequency_cm-1": 164, "symmetry": "E2", "relative_intensity": null, "raman_active": true, "kinetic_energy": "B 38%, Se 37%, H 25%", "motion": "bends B₆H₁₂Se₄ groups"}, {"frequency_cm-1": 166, "symmetry": "E1 (⊥ c)", "relative_intensity": 0, "raman_active": true, "kinetic_energy": "Se 38%, B 38%, H 24%", "motion": "bends B₆H₁₂Se₄ groups"}, {"frequency_cm-1": 168, "symmetry": "A1 (∥ c)", "relative_intensity": 0, "raman_active": true, "kinetic_energy": "Se 83%", "motion": "bends B₆H₁₂Se₄ groups"}, {"frequency_cm-1": 169, "symmetry": "E1 (⊥ c)", "relative_intensity": 0, "raman_active": true, "kinetic_energy": "Se 51%, B 31%, H 18%", "motion": "bends B₆H₁₂Se₄ groups"}, {"frequency_cm-1": 170, "symmetry": "B1", "relative_intensity": null, "raman_active": false, "kinetic_energy": "Se 84%", "motion": "bends B₆H₁₂Se₄ groups"}, {"frequency_cm-1": 176, "symmetry": "E2", "relative_intensity": null, "raman_active": true, "kinetic_energy": "Se 60%, B 25%", "motion": "bends B₆H₁₂Se₄ groups"}, {"frequency_cm-1": 188, "symmetry": "A2", "relative_intensity": null, "raman_active": false, "kinetic_energy": "B 61%, H 38%", "motion": "bends B₆H₁₂Se₄ groups"}, {"frequency_cm-1": 191, "symmetry": "B2", "relative_intensity": null, "raman_active": false, "kinetic_energy": "B 58%, H 37%", "motion": "bends B₆H₁₂Se₄ groups"}, {"frequency_cm-1": 231, "symmetry": "A1 (∥ c)", "relative_intensity": 0, "raman_active": true, "kinetic_energy": "Se 99%", "motion": "bends B₆H₁₂Se₄ groups"}, {"frequency_cm-1": 231, "symmetry": "B1", "relative_intensity": null, "raman_active": false, "kinetic_energy": "Se 99%", "motion": "bends B₆H₁₂Se₄ groups"}, {"frequency_cm-1": 238, "symmetry": "B1", "relative_intensity": null, "raman_active": false, "kinetic_energy": "H 47%, B 40%", "motion": "bends B₆H₁₂Se₄ groups"}, {"frequency_cm-1": 240, "symmetry": "A1 (∥ c)", "relative_intensity": 2, "raman_active": true, "kinetic_energy": "H 45%, B 37%, Se 17%", "motion": "bends B₆H₁₂Se₄ groups"}, {"frequency_cm-1": 241, "symmetry": "E2", "relative_intensity": null, "raman_active": true, "kinetic_energy": "H 48%, B 44%", "motion": "bends B₆H₁₂Se₄ groups"}, {"frequency_cm-1": 241, "symmetry": "E1 (⊥ c)", "relative_intensity": 3, "raman_active": true, "kinetic_energy": "H 45%, B 39%, Se 16%", "motion": "bends B₆H₁₂Se₄ groups"}, {"frequency_cm-1": 476, "symmetry": "E2", "relative_intensity": null, "raman_active": true, "kinetic_energy": "B 77%", "motion": "stretches B–Se"}, {"frequency_cm-1": 477, "symmetry": "B1", "relative_intensity": null, "raman_active": false, "kinetic_energy": "B 81%", "motion": "stretches B–Se"}, {"frequency_cm-1": 478, "symmetry": "E1 (⊥ c)", "relative_intensity": 0, "raman_active": true, "kinetic_energy": "B 77%", "motion": "stretches B–Se"}, {"frequency_cm-1": 478, "symmetry": "A1 (∥ c)", "relative_intensity": 0, "raman_active": true, "kinetic_energy": "B 80%", "motion": "stretches B–Se"}, {"frequency_cm-1": 482, "symmetry": "E1 (⊥ c)", "relative_intensity": 0, "raman_active": true, "kinetic_energy": "B 78%", "motion": "stretches B–Se"}, {"frequency_cm-1": 483, "symmetry": "E2", "relative_intensity": null, "raman_active": true, "kinetic_energy": "B 78%", "motion": "stretches B–Se"}, {"frequency_cm-1": 511, "symmetry": "B1", "relative_intensity": null, "raman_active": false, "kinetic_energy": "B 88%", "motion": "stretches B–Se symmetrically"}, {"frequency_cm-1": 512, "symmetry": "A1 (∥ c)", "relative_intensity": 0, "raman_active": true, "kinetic_energy": "B 87%", "motion": "stretches B–Se symmetrically"}, {"frequency_cm-1": 546, "symmetry": "B2", "relative_intensity": null, "raman_active": false, "kinetic_energy": "B 78%", "motion": "stretches B–Se antisymmetrically"}, {"frequency_cm-1": 547, "symmetry": "A2", "relative_intensity": null, "raman_active": false, "kinetic_energy": "B 77%", "motion": "stretches B–Se antisymmetrically"}, {"frequency_cm-1": 547, "symmetry": "E2", "relative_intensity": null, "raman_active": true, "kinetic_energy": "B 77%", "motion": "stretches B–Se antisymmetrically"}, {"frequency_cm-1": 547, "symmetry": "E1 (⊥ c)", "relative_intensity": 5, "raman_active": true, "kinetic_energy": "B 75%", "motion": "stretches B–Se"}, {"frequency_cm-1": 552, "symmetry": "E1 (⊥ c)", "relative_intensity": 0, "raman_active": true, "kinetic_energy": "B 78%", "motion": "stretches B–Se antisymmetrically"}, {"frequency_cm-1": 553, "symmetry": "E2", "relative_intensity": null, "raman_active": true, "kinetic_energy": "B 77%", "motion": "stretches B–Se"}, {"frequency_cm-1": 555, "symmetry": "A1 (∥ c)", "relative_intensity": 2, "raman_active": true, "kinetic_energy": "B 76%", "motion": "stretches B–Se"}, {"frequency_cm-1": 558, "symmetry": "B1", "relative_intensity": null, "raman_active": false, "kinetic_energy": "B 75%", "motion": "stretches B–Se"}, {"frequency_cm-1": 642, "symmetry": "E2", "relative_intensity": null, "raman_active": true, "kinetic_energy": "H 72%, B 26%", "motion": "bends B₆H₁₂Se₄ groups"}, {"frequency_cm-1": 645, "symmetry": "E1 (⊥ c)", "relative_intensity": 0, "raman_active": true, "kinetic_energy": "H 72%, B 26%", "motion": "bends B₆H₁₂Se₄ groups"}, {"frequency_cm-1": 645, "symmetry": "A2", "relative_intensity": null, "raman_active": false, "kinetic_energy": "H 73%, B 25%", "motion": "bends B₆H₁₂Se₄ groups"}, {"frequency_cm-1": 647, "symmetry": "B2", "relative_intensity": null, "raman_active": false, "kinetic_energy": "H 74%, B 25%", "motion": "bends B₆H₁₂Se₄ groups"}, {"frequency_cm-1": 719, "symmetry": "A1 (∥ c)", "relative_intensity": 2, "raman_active": true, "kinetic_energy": "H 60%, B 38%", "motion": "bends B₆H₁₂Se₄ groups"}, {"frequency_cm-1": 720, "symmetry": "B1", "relative_intensity": null, "raman_active": false, "kinetic_energy": "H 60%, B 39%", "motion": "bends B₆H₁₂Se₄ groups"}, {"frequency_cm-1": 726, "symmetry": "E1 (⊥ c)", "relative_intensity": 4, "raman_active": true, "kinetic_energy": "H 61%, B 37%", "motion": "bends B₆H₁₂Se₄ groups"}, {"frequency_cm-1": 727, "symmetry": "E2", "relative_intensity": null, "raman_active": true, "kinetic_energy": "H 61%, B 37%", "motion": "bends B₆H₁₂Se₄ groups"}, {"frequency_cm-1": 876, "symmetry": "A2", "relative_intensity": null, "raman_active": false, "kinetic_energy": "H 100%", "motion": "bends B₆H₁₂Se₄ groups"}, {"frequency_cm-1": 883, "symmetry": "B2", "relative_intensity": null, "raman_active": false, "kinetic_energy": "H 100%", "motion": "bends B₆H₁₂Se₄ groups"}, {"frequency_cm-1": 909, "symmetry": "B2", "relative_intensity": null, "raman_active": false, "kinetic_energy": "H 96%", "motion": "bends B₆H₁₂Se₄ groups"}, {"frequency_cm-1": 916, "symmetry": "E1 (⊥ c)", "relative_intensity": 0, "raman_active": true, "kinetic_energy": "H 96%", "motion": "bends B₆H₁₂Se₄ groups"}, {"frequency_cm-1": 917, "symmetry": "A2", "relative_intensity": null, "raman_active": false, "kinetic_energy": "H 96%", "motion": "bends B₆H₁₂Se₄ groups"}, {"frequency_cm-1": 917, "symmetry": "E2", "relative_intensity": null, "raman_active": true, "kinetic_energy": "H 96%", "motion": "bends B₆H₁₂Se₄ groups"}, {"frequency_cm-1": 967, "symmetry": "E1 (⊥ c)", "relative_intensity": 0, "raman_active": true, "kinetic_energy": "H 99%", "motion": "bends B₆H₁₂Se₄ groups"}, {"frequency_cm-1": 968, "symmetry": "E2", "relative_intensity": null, "raman_active": true, "kinetic_energy": "H 99%", "motion": "bends B₆H₁₂Se₄ groups"}, {"frequency_cm-1": 996, "symmetry": "E2", "relative_intensity": null, "raman_active": true, "kinetic_energy": "H 90%", "motion": "bends B₆H₁₂Se₄ groups"}, {"frequency_cm-1": 999, "symmetry": "B2", "relative_intensity": null, "raman_active": false, "kinetic_energy": "H 91%", "motion": "bends B₆H₁₂Se₄ groups"}, {"frequency_cm-1": 999, "symmetry": "A2", "relative_intensity": null, "raman_active": false, "kinetic_energy": "H 91%", "motion": "bends B₆H₁₂Se₄ groups"}, {"frequency_cm-1": 1001, "symmetry": "E1 (⊥ c)", "relative_intensity": 0, "raman_active": true, "kinetic_energy": "H 90%", "motion": "bends B₆H₁₂Se₄ groups"}, {"frequency_cm-1": 1049, "symmetry": "E1 (⊥ c)", "relative_intensity": 100, "raman_active": true, "kinetic_energy": "H 84%, B 16%", "motion": "bends B₆H₁₂Se₄ groups"}, {"frequency_cm-1": 1054, "symmetry": "E2", "relative_intensity": null, "raman_active": true, "kinetic_energy": "H 84%, B 16%", "motion": "bends B₆H₁₂Se₄ groups"}, {"frequency_cm-1": 1058, "symmetry": "A1 (∥ c)", "relative_intensity": 36, "raman_active": true, "kinetic_energy": "H 84%, B 16%", "motion": "bends B₆H₁₂Se₄ groups"}, {"frequency_cm-1": 1062, "symmetry": "B1", "relative_intensity": null, "raman_active": false, "kinetic_energy": "H 84%, B 16%", "motion": "bends B₆H₁₂Se₄ groups"}, {"frequency_cm-1": 1098, "symmetry": "E1 (⊥ c)", "relative_intensity": 2, "raman_active": true, "kinetic_energy": "H 92%", "motion": "bends B₆H₁₂Se₄ groups"}, {"frequency_cm-1": 1098, "symmetry": "E2", "relative_intensity": null, "raman_active": true, "kinetic_energy": "H 92%", "motion": "bends B₆H₁₂Se₄ groups"}, {"frequency_cm-1": 1103, "symmetry": "B1", "relative_intensity": null, "raman_active": false, "kinetic_energy": "H 92%", "motion": "bends B₆H₁₂Se₄ groups"}, {"frequency_cm-1": 1104, "symmetry": "A1 (∥ c)", "relative_intensity": 3, "raman_active": true, "kinetic_energy": "H 92%", "motion": "bends B₆H₁₂Se₄ groups"}, {"frequency_cm-1": 1132, "symmetry": "A1 (∥ c)", "relative_intensity": 14, "raman_active": true, "kinetic_energy": "H 92%", "motion": "bends B₆H₁₂Se₄ groups"}, {"frequency_cm-1": 1133, "symmetry": "E2", "relative_intensity": null, "raman_active": true, "kinetic_energy": "H 91%", "motion": "bends B₆H₁₂Se₄ groups"}, {"frequency_cm-1": 1134, "symmetry": "E1 (⊥ c)", "relative_intensity": 3, "raman_active": true, "kinetic_energy": "H 91%", "motion": "bends B₆H₁₂Se₄ groups"}, {"frequency_cm-1": 1136, "symmetry": "B1", "relative_intensity": null, "raman_active": false, "kinetic_energy": "H 92%", "motion": "bends B₆H₁₂Se₄ groups"}, {"frequency_cm-1": 2456, "symmetry": "E1 (⊥ c)", "relative_intensity": 72, "raman_active": true, "kinetic_energy": "H 95%", "motion": "stretches B–H symmetrically"}, {"frequency_cm-1": 2459, "symmetry": "E2", "relative_intensity": null, "raman_active": true, "kinetic_energy": "H 95%", "motion": "stretches B–H symmetrically"}, {"frequency_cm-1": 2464, "symmetry": "A1 (∥ c)", "relative_intensity": 57, "raman_active": true, "kinetic_energy": "H 95%", "motion": "stretches B–H symmetrically"}, {"frequency_cm-1": 2466, "symmetry": "B1", "relative_intensity": null, "raman_active": false, "kinetic_energy": "H 95%", "motion": "stretches B–H symmetrically"}, {"frequency_cm-1": 2480, "symmetry": "E2", "relative_intensity": null, "raman_active": true, "kinetic_energy": "H 95%", "motion": "stretches B–H symmetrically"}, {"frequency_cm-1": 2481, "symmetry": "E1 (⊥ c)", "relative_intensity": 63, "raman_active": true, "kinetic_energy": "H 96%", "motion": "stretches B–H symmetrically"}, {"frequency_cm-1": 2489, "symmetry": "A1 (∥ c)", "relative_intensity": 8, "raman_active": true, "kinetic_energy": "H 95%", "motion": "stretches B–H symmetrically"}, {"frequency_cm-1": 2489, "symmetry": "B1", "relative_intensity": null, "raman_active": false, "kinetic_energy": "H 95%", "motion": "stretches B–H symmetrically"}, {"frequency_cm-1": 2518, "symmetry": "E2", "relative_intensity": null, "raman_active": true, "kinetic_energy": "H 89%", "motion": "stretches B–H antisymmetrically"}, {"frequency_cm-1": 2521, "symmetry": "A1 (∥ c)", "relative_intensity": 37, "raman_active": true, "kinetic_energy": "H 89%", "motion": "stretches B–H antisymmetrically"}, {"frequency_cm-1": 2526, "symmetry": "E1 (⊥ c)", "relative_intensity": 20, "raman_active": true, "kinetic_energy": "H 89%", "motion": "stretches B–H antisymmetrically"}, {"frequency_cm-1": 2533, "symmetry": "B1", "relative_intensity": null, "raman_active": false, "kinetic_energy": "H 89%", "motion": "stretches B–H antisymmetrically"}, {"frequency_cm-1": 2544, "symmetry": "B2", "relative_intensity": null, "raman_active": false, "kinetic_energy": "H 89%", "motion": "stretches B–H antisymmetrically"}, {"frequency_cm-1": 2545, "symmetry": "A2", "relative_intensity": null, "raman_active": false, "kinetic_energy": "H 89%", "motion": "stretches B–H antisymmetrically"}, {"frequency_cm-1": 2547, "symmetry": "E1 (⊥ c)", "relative_intensity": 56, "raman_active": true, "kinetic_energy": "H 89%", "motion": "stretches B–H antisymmetrically"}, {"frequency_cm-1": 2547, "symmetry": "E2", "relative_intensity": null, "raman_active": true, "kinetic_energy": "H 89%", "motion": "stretches B–H antisymmetrically"}]}, "ground_state": {"method": "r²SCAN", "program": "dft", "energy_above_hull_meV_per_atom": 0, "magnetic_order": "none"}, "notes_on_the_results": {"notes": ["The Born charges, as means over directions and each element's atoms, are 1.39 for Cs, 0.60 for B, −0.35 for H, −0.55 for Se and −1.34 for Br. A line's dipole needn't follow from the mean Born charges, since their principal values run from 0.06 to 1.01 for B and from −0.64 to −0.12 for H."]}, "run_times": {"this_property": ["r²SCAN DFPT Γ-point phonons, permittivity and Born charges with their ground state (52 atoms, 3×3×3 k-mesh, further k-points of its own for the field's response): 4.3 min on 16 vCPUs (Intel Xeon)."]}}